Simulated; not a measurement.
{"formula": "MgV4O8", "space_group": "Pm", "property": "infrared spectrum", "method": {"name": "r²SCAN+U (U = 1 eV on V), from the harmonic vibrations at Γ and the Born charges, with those charges from Berry phases, and with the electronic permittivity in HSE06", "program": "dft", "known_error": "In our tests of r²SCAN on 200 measured infrared and Raman lines of 41 crystals, half of the frequencies were within 1.6% and nine in ten within 7%, soft ones worst, but no intensity was compared with a measurement; none of those tests was on a magnet."}, "notes": ["In our tests HSE06's electronic permittivity was 5% below the measured one in MnO, and 7 to 25% below PBEsol+U's in four oxides.", "By symmetry, the optical modes are 24A′ + 12A″, seen in both Raman and infrared spectra.", "Only a few kinds of bond are examined in naming a mode's motion, so it may also stretch others.", "The lines are at their harmonic, transverse frequencies. Stability away from Γ wasn't calculated. Intensities are areas, averaged over directions and for a mole of the formula as it's written. A relative one has the largest as 100. Brackets give the direction of the field that is absorbed. Only the main shares of the kinetic energy are given.", "The remaining notes are on the crystal's structure and ground state.", "In our tests on oxides, the gap in r²SCAN with a U missed measured ones by 0.5 eV on average, and was about as often too wide as too narrow.", "r²SCAN+U can choose the wrong magnetic order, or give one to a crystal that really has none."], "caution": "The crystal's structure or ground state is in some doubt; see the notes after the results.", "structure": {"cell": {"a": 5.079, "b": 3.005, "c": 9.021, "beta": 89.36}, "sites": [["Mg", "1a", 0, 0, 0], ["V", "1a", 0.0001, 0, 0.3075], ["V", "1a", 0.6039, 0, 0.7773], ["V", "1b", 0.1146, 0.5, 0.5756], ["V", "1b", 0.5065, 0.5, 0.08], ["O", "1a", 0.2525, 0, 0.4465], ["O", "1a", 0.3714, 0, 0.9533], ["O", "1a", 0.71, 0, 0.1727], ["O", "1a", 0.9385, 0, 0.6717], ["O", "1b", 0.1506, 0.5, 0.1717], ["O", "1b", 0.4157, 0.5, 0.6862], ["O", "1b", 0.7829, 0.5, 0.9134], ["O", "1b", 0.8606, 0.5, 0.4178]], "relaxed_in": "r²SCAN+U (U = 1 eV on V)", "starting_structure": "a calculated one from the Materials Project"}, "values": {"infrared_active_lines": 36, "strongest_line_cm-1": 241, "its_intensity_km_per_mol": 2811, "total_intensity_km_per_mol": 16119, "highest_polar_longitudinal_frequency_cm-1": 797, "lines": [{"frequency_cm-1": 88, "symmetry": "A′ (⊥ b)", "relative_intensity": 0, "raman_active": true, "kinetic_energy": "V 68%, O 29%"}, {"frequency_cm-1": 94, "symmetry": "A″ (∥ b)", "relative_intensity": 8, "raman_active": true, "kinetic_energy": "V 71%, O 15%"}, {"frequency_cm-1": 146, "symmetry": "A″ (∥ b)", "relative_intensity": 0, "raman_active": true, "kinetic_energy": "V 87%"}, {"frequency_cm-1": 187, "symmetry": "A″ (∥ b)", "relative_intensity": 0, "raman_active": true, "kinetic_energy": "V 78%"}, {"frequency_cm-1": 201, "symmetry": "A′ (⊥ b)", "relative_intensity": 0, "raman_active": true, "kinetic_energy": "V 43%, O 40%, Mg 17%"}, {"frequency_cm-1": 217, "symmetry": "A′ (⊥ b)", "relative_intensity": 3, "raman_active": true, "kinetic_energy": "O 55%, V 43%"}, {"frequency_cm-1": 217, "symmetry": "A″ (∥ b)", "relative_intensity": 16, "raman_active": true, "kinetic_energy": "Mg 58%, V 24%, O 18%"}, {"frequency_cm-1": 227, "symmetry": "A′ (⊥ b)", "relative_intensity": 26, "raman_active": true, "kinetic_energy": "V 42%, Mg 36%, O 23%"}, {"frequency_cm-1": 241, "symmetry": "A″ (∥ b)", "relative_intensity": 100, "raman_active": true, "kinetic_energy": "O 74%, V 26%", "motion": "stretches V–O"}, {"frequency_cm-1": 263, "symmetry": "A′ (⊥ b)", "relative_intensity": 0, "raman_active": true, "kinetic_energy": "O 62%, V 25%"}, {"frequency_cm-1": 272, "symmetry": "A′ (⊥ b)", "relative_intensity": 7, "raman_active": true, "kinetic_energy": "O 51%, V 40%"}, {"frequency_cm-1": 317, "symmetry": "A′ (⊥ b)", "relative_intensity": 19, "raman_active": true, "kinetic_energy": "O 51%, V 44%"}, {"frequency_cm-1": 327, "symmetry": "A′ (⊥ b)", "relative_intensity": 32, "raman_active": true, "kinetic_energy": "V 63%, O 34%"}, {"frequency_cm-1": 327, "symmetry": "A″ (∥ b)", "relative_intensity": 24, "raman_active": true, "kinetic_energy": "O 85%", "motion": "stretches V–O"}, {"frequency_cm-1": 346, "symmetry": "A′ (⊥ b)", "relative_intensity": 33, "raman_active": true, "kinetic_energy": "V 53%, O 47%"}, {"frequency_cm-1": 363, "symmetry": "A′ (⊥ b)", "relative_intensity": 38, "raman_active": true, "kinetic_energy": "O 75%, V 23%"}, {"frequency_cm-1": 400, "symmetry": "A′ (⊥ b)", "relative_intensity": 3, "raman_active": true, "kinetic_energy": "O 54%, V 30%, Mg 16%"}, {"frequency_cm-1": 403, "symmetry": "A″ (∥ b)", "relative_intensity": 3, "raman_active": true, "kinetic_energy": "O 94%", "motion": "stretches V–O"}, {"frequency_cm-1": 411, "symmetry": "A″ (∥ b)", "relative_intensity": 0, "raman_active": true, "kinetic_energy": "O 93%", "motion": "stretches V–O"}, {"frequency_cm-1": 441, "symmetry": "A′ (⊥ b)", "relative_intensity": 12, "raman_active": true, "kinetic_energy": "O 53%, Mg 25%, V 22%"}, {"frequency_cm-1": 447, "symmetry": "A′ (⊥ b)", "relative_intensity": 48, "raman_active": true, "kinetic_energy": "O 64%, V 34%"}, {"frequency_cm-1": 461, "symmetry": "A″ (∥ b)", "relative_intensity": 6, "raman_active": true, "kinetic_energy": "O 82%, V 16%", "motion": "stretches V–O"}, {"frequency_cm-1": 471, "symmetry": "A″ (∥ b)", "relative_intensity": 31, "raman_active": true, "kinetic_energy": "O 89%", "motion": "stretches V–O"}, {"frequency_cm-1": 473, "symmetry": "A′ (⊥ b)", "relative_intensity": 23, "raman_active": true, "kinetic_energy": "O 77%, V 23%"}, {"frequency_cm-1": 477, "symmetry": "A′ (⊥ b)", "relative_intensity": 23, "raman_active": true, "kinetic_energy": "O 57%, V 36%"}, {"frequency_cm-1": 504, "symmetry": "A″ (∥ b)", "relative_intensity": 0, "raman_active": true, "kinetic_energy": "O 90%", "motion": "stretches V–O and Mg–O"}, {"frequency_cm-1": 505, "symmetry": "A′ (⊥ b)", "relative_intensity": 8, "raman_active": true, "kinetic_energy": "O 90%", "motion": "stretches V–O"}, {"frequency_cm-1": 512, "symmetry": "A′ (⊥ b)", "relative_intensity": 42, "raman_active": true, "kinetic_energy": "O 69%, Mg 27%"}, {"frequency_cm-1": 514, "symmetry": "A″ (∥ b)", "relative_intensity": 3, "raman_active": true, "kinetic_energy": "O 96%", "motion": "stretches V–O"}, {"frequency_cm-1": 558, "symmetry": "A′ (⊥ b)", "relative_intensity": 0, "raman_active": true, "kinetic_energy": "O 77%, V 16%"}, {"frequency_cm-1": 571, "symmetry": "A′ (⊥ b)", "relative_intensity": 15, "raman_active": true, "kinetic_energy": "O 79%, V 20%", "motion": "stretches V–O"}, {"frequency_cm-1": 589, "symmetry": "A′ (⊥ b)", "relative_intensity": 2, "raman_active": true, "kinetic_energy": "O 92%", "motion": "stretches V–O"}, {"frequency_cm-1": 618, "symmetry": "A′ (⊥ b)", "relative_intensity": 4, "raman_active": true, "kinetic_energy": "O 94%", "motion": "stretches V–O"}, {"frequency_cm-1": 622, "symmetry": "A′ (⊥ b)", "relative_intensity": 7, "raman_active": true, "kinetic_energy": "O 85%", "motion": "stretches V–O"}, {"frequency_cm-1": 667, "symmetry": "A′ (⊥ b)", "relative_intensity": 18, "raman_active": true, "kinetic_energy": "O 93%", "motion": "stretches V–O"}, {"frequency_cm-1": 712, "symmetry": "A′ (⊥ b)", "relative_intensity": 17, "raman_active": true, "kinetic_energy": "O 79%, V 19%", "motion": "stretches V–O"}]}, "ground_state": {"method": "r²SCAN+U", "program": "dft", "energy_above_hull_meV_per_atom": 81, "magnetic_order": "ferromagnetic"}, "notes_on_the_results": {"notes": ["The Born charges, as means over directions and each element's atoms, are 2.35 for Mg, 4.38 for V and −2.48 for O. A line's dipole needn't follow from the mean Born charges, since their principal values run from 2.02 to 2.90 for Mg, from 2.66 to 6.88 for V and from −4.08 to −0.85 for O.", "The remaining notes are on the crystal's structure and ground state.", "Another structure of this formula, one from the Materials Project in space group C2/m, lies 14 meV per atom below the crystal."]}, "run_times": {"this_property": ["r²SCAN+U finite-difference Γ-point phonons with their ground state (13 atoms, 270 k-points, spin-polarised): 17 min on 16 vCPUs (AMD EPYC).", "r²SCAN+U single point with Berry-phase polarisation, 53 runs (13 atoms, 384 k-points, spin-polarised): 23 to 61 s each on 16 vCPUs (AMD EPYC), summing to 34 min.", "HSE06 single point (13 atoms, 60 k-points, spin-polarised): 7.7 min on 16 vCPUs (AMD EPYC).", "HSE06 DFPT permittivity and Born charges with their ground state (13 atoms, 60 k-points, further k-points of its own for the field's response, spin-polarised): 3.8 min on 32 vCPUs (AMD EPYC).", "Together these used 18 vCPU-hours."]}}